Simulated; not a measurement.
{"step": "TiNCl* → TiCl* + N*", "face": "TiN(100)", "about": "Part of a network of reactions for the thermal atomic layer deposition of TiN on itself. The slab was cut from the crystal at rev-vdW-DF2's lattice (a = 4.230 Å), and is 6.4 Å thick, with its lowest 50% of atoms held and N and Ti outermost. In rev-vdW-DF2 it had the lowest surface energy of 6 endings with the film's own formula, of 6 low-index faces that aren't polar, each in its smallest cell. In rev-vdW-DF2's tests of this slab with Cl, CO and an adatom, a finer k-mesh than the energies' moved an energy of adsorption by up to 0.03 eV (1.4%), a wider cell (where the site was the same) by 0.010 eV (0.5%), and more held layers by 0.12 eV (6.2%), where the percentages are of those energies' mean size. Its low work function can bring the program's warning of density in the vacuum, but 7.5 Å more vacuum moved the energies of NH₃, NH₂ and Br by under 0.001 eV (0.1% of their binding). Vibrations are taken on a rigid slab, so by the reduced mass the stretch of a bond to one of its N, other than H's, can be a quarter or more too low.", "method": "Plane-wave PAW DFT in our DFT code. rev-vdW-DF2 made the structures and vibrations, from starts that learned potentials proposed, and r²SCAN+rVV10, optB88-vdW and RPBE are single points on those structures. optB88-vdW is close kin to rev-vdW-DF2, so their agreement shows little, and RPBE has no dispersion, so it binds large fragments too weakly. A star marks what is adsorbed. Each fragment is alone in its cell on a clean face, where a film that grows is crowded and rough. Energies are electronic, with no zero-point energy unless they say so. The slab is Ti48N48, with its lowest 48 atoms held, in a cell of 1.07 nm² by 22.5 Å, with a dipole correction. Its k-mesh is 2×2 shifted for structures and 3×3 for energies, which are extrapolated from a Gaussian smearing of 0.2 eV. Each energy had a search for lower electronic states. rev-vdW-DF2's also tested for a magnet, and the other methods have spin only where it found one. Wavenumbers are with the slab held still, so by the reduced mass the stretch of a bond to one of its atoms is too low, by up to about half where that atom is much the lighter. Reactants and products are each at their lowest found, and apart, from runs that aren't among those timed here. Atoms count as bonded within 1.22 times the sum of their covalent radii plus 0.1 Å, and hollows of different stacking aren't told apart.", "search": "The learned potential PET-MAD began 18 scans and 40 guesses with the bonds half made, and refined the lowest, which it also tried at 24 other places. Another learned potential climbed from 32 copies of the lowest tops. DFT tried 4 of the lowest paths, and a lower one may exist. Moves between sites and conformers are taken to be faster than the step. One calculator jumped between all these structures, which is the likely cause of any warning on its trajectory's energy.", "known_errors": ["Against 15 barriers of small molecules on Ru, Rh, Ir and NiAl, derived from measurements (three are those of functionals that match molecular beams, one of them RPBE), the mean absolute error was 0.41 eV (46% of the mean size) in rev-vdW-DF2, 0.50 (55%) in r²SCAN+rVV10, 0.35 (39%) in optB88-vdW and 0.16 (18%) in RPBE. On average rev-vdW-DF2 put the 7 from the gas 0.56 eV (77%) too low, the 5 splittings on the surface 0.29 eV (31%) too low and the 3 recombinations 0.28 eV (22%) too high. In rev-vdW-DF2, 29 differences between them of over 0.2 eV (0.87 on average) were 58% off, and 86% had the right sign. So rev-vdW-DF2 missed our pass mark (0.2 eV and 25%, with differences under 50% off and 85% right in sign). RPBE met it. Trends between faces are barely tested. No measured case had a halogen, a precursor or a large ligand, or was on Mo or a silicide.", "In all 26 whole reactions that were checked against tabulated enthalpies (of metal halides, carbonyls and RuO₄), all four methods put the way from the gaseous precursor to the film too far uphill, by a mean 1.6 to 1.9 eV a molecule (47% to 57% of the mean size). Their spread doesn't show this error, and how it's shared among the steps is unknown.", "A random 162 steps were searched again on PET-MAD alone, about three times as hard and from another seed. In rev-vdW-DF2 its top was over 0.1 eV lower (about 14% of a typical barrier) in 24, and that much higher in 11. Only 10 of the lower ones were converged saddles that lead to the products, and those were at most 0.5 eV lower.", "As a test of the program alone, VASP made r²SCAN+rVV10 single points on the same structures for 1099 steps of smaller fragments without spin. Its barriers differed from our DFT code's by a mean 0.004 eV (0.6% of their mean size), and by at most 0.03."], "outcome": "The top is a saddle that was converged on DFT's forces, with a negative curvature along its mode. DFT relaxations from its two sides gave the structures before and after it. Those could stop at 0.05 eV/Å, so either may be a shelf and no true minimum.", "top_above_the_reactants_eV": {"rev-vdW-DF2": 3.24, "r²SCAN+rVV10": 3.65, "optB88-vdW": 3.39, "RPBE": 3.27, "range": "0.41 eV, 12% of their mean size (0.41 eV without RPBE)"}, "reaction_energy_eV": {"rev-vdW-DF2": 2.94, "r²SCAN+rVV10": 3.12, "optB88-vdW": 3.04, "RPBE": 3.1, "range": "0.18 eV, 6% of their mean size (0.18 eV without RPBE)", "signs": "agree"}, "rates": {"about": "By transition-state theory, at kT/h over the highest in free energy of the top and the two sides, with no tunnelling, diffusion or count of equivalent paths. Where two fragments meet, a constant is per site, and is to be multiplied by both coverages. The adsorbate's atoms vibrate harmonically on a rigid slab, with imaginary modes and those under 50 cm⁻¹ raised to that, which understates the entropy of what is loosely bound.", "°C": [200, 300, 400], "forward": {"rev-vdW-DF2_zero_point_change_to_the_top_eV": -0.02, "rev-vdW-DF2_prefactor_over_the_top_at_300_°C_per_s": "4.1e+12", "log10_rate_constant_per_s": {"rev-vdW-DF2": [-21.7, -15.7, -11.5], "r²SCAN+rVV10": [-26.1, -19.3, -14.5], "optB88-vdW": [-23.2, -17.0, -12.5], "RPBE": [-22.1, -16.0, -11.7], "range": [4.4, 3.6, 3.0], "range_without_RPBE": [4.4, 3.6, 3.0]}}, "backward": {"rev-vdW-DF2_zero_point_change_to_the_top_eV": -0.02, "rev-vdW-DF2_prefactor_over_the_top_at_300_°C_per_s": "3.8e+12", "log10_rate_constant_per_s": {"rev-vdW-DF2": [9.5, 10.1, 10.5], "r²SCAN+rVV10": [7.0, 8.0, 8.7], "optB88-vdW": [9.1, 9.7, 10.1], "RPBE": [10.9, 11.2, 11.4], "range": [3.9, 3.2, 2.7], "range_without_RPBE": [2.5, 2.1, 1.8]}}}, "in_rev-vdW-DF2": {"apart": {"TiNCl*": "Ti to 1 N and 4 Ti; Cl to 1 Ti; N to 1 Ti", "TiCl*": "Ti to 1 N and 4 Ti; Cl to 1 Ti", "N*": "N to 1 N and 2 Ti"}, "along_the_path": {"before": {"eV_against_the_top_on_the_structures_mesh": -1.89, "parting_Ti1–N3_Å": 1.87, "bonded": "Ti to 1 N and 4 Ti; Cl to 1 Ti; N to 1 N and 2 Ti"}, "top": {"eV_against_the_top_on_the_structures_mesh": 0.0, "parting_Ti1–N3_Å": 2.96, "bonded": "Ti to 2 N and 2 Ti; N to 1 N and 2 Ti"}, "after": {"eV_against_the_top_on_the_structures_mesh": -0.05, "parting_Ti1–N3_Å": 3.23, "bonded": "Ti to 2 N and 2 Ti; N to 1 N and 2 Ti"}}, "at_the_top": {"bonds_to_the_slab_Å": {"Ti1–N(s)": [2.02, 2.18], "Ti1–Ti(s)": [2.49, 2.54], "N3–N(s)": [1.41], "N3–Ti(s)": [2.05, 2.11]}, "own_bonds_Å": {"Ti1–Cl2": 2.27}, "bader_charge_e": -0.12, "bader_charges_e": {"Ti1": 1.38, "Cl2": -0.68, "N3": -0.81}, "work_function_eV": {"clean": 3.17, "with_it": 4.16}, "d_band_centre_of_the_bonded_atoms_when_clean_eV": 0.79, "moment_of_the_cell_μB": 0.49, "largest_move_of_a_slab_atom_Å": 0.22, "wavenumbers_cm-1": "38i 21 82 146 222 300 360 414 657", "structure_Å": "Ti1 0.00 0.00 1.70; Cl2 -0.61 -1.14 3.57; N3 1.09 2.69 1.15; Ti(s) -0.82 -1.55 -0.13; Ti(s) 1.11 1.16 -0.20; N(s) -1.08 0.66 0.12; N(s) 1.26 -0.91 0.17; Ti(s) 2.60 3.54 -0.04; N(s) 0.43 3.19 0.01"}}, "run_times": ["a search for a fragment's poses with the learned potential PET-MAD (99 atoms): 461 s on 16 vCPUs (AMD EPYC).", "a search for a step's saddles with the learned potential PET-MAD (99 atoms): 1,397 s on 16 vCPUs (Intel Xeon).", "rev-vdW-DF2 search for a saddle and its ends in our DFT code, with the learned potential PET-MAD choosing the steps, 2 runs (99 atoms): 886 to 1,759 s each on 16 vCPUs (AMD EPYC).", "rev-vdW-DF2 relaxation of a slab in our DFT code (96 atoms): 72 s on 16 vCPUs (Intel Xeon).", "rev-vdW-DF2 single point on a slab in our DFT code, with a search for lower electronic states, 3 runs (96 to 99 atoms): 50 to 611 s each on 16 vCPUs (AMD EPYC, Intel Xeon).", "r²SCAN+rVV10 single point on a slab in our DFT code, with a search for lower electronic states, 2 runs (96 to 99 atoms): 131 to 402 s each on 16 vCPUs (AMD EPYC).", "optB88-vdW single point on a slab in our DFT code, with a search for lower electronic states, 2 runs (96 to 99 atoms): 105 to 1,284 s each on 16 vCPUs (Intel Xeon).", "RPBE single point on a slab in our DFT code, with a search for lower electronic states, 2 runs (96 to 99 atoms): 47 to 308 s each on 16 vCPUs (AMD EPYC, Intel Xeon).", "searches for saddles and their ends with a learned potential, and not DFT (99 atoms): 38 s on one shared H100.", "rev-vdW-DF2 force constants of an adsorbate by finite differences in our DFT code (99 atoms): 482 s on 16 vCPUs (AMD EPYC)."]}